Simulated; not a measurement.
{"material": "amorphous Al₆₁Zr₃₁Hf₈ oxide", "nominal_atomic_percent": {"Al": 22.63, "Hf": 2.97, "O": 62.89, "Zr": 11.5}, "how_its_cells_were_made": "The learned potential PET-MAD-S 1.6 cooled 6 melts of about 98 atoms (starting temperature 3300 to 4200 K) at 73 to 92 K/ps, with its pressure corrected to DFT's, to 45% of their starting temperature, and then to 300 K in a few ps. VASP, in r²SCAN+rVV10 without spin, then relaxed each glass's atoms and volume at 0 K. Springs kept the hot anions from pairing. So fast a quench leaves more disorder than a real glass has, and the composition may really crystallise or unmix.", "cell": "Number 6 of 6. One cell's values scatter about the glass's.", "atoms_in_the_cell": {"Al": 22, "Hf": 3, "O": 61, "Zr": 11}, "structure": {"method": "A learned potential's quench, last relaxed in r²SCAN+rVV10 by our DFT code.", "cubic_cell_side_angstrom": 10.237, "positions_angstrom": {"Al": [[7.9, 1.87, 0.81], [5.03, 4.31, 4.3], [5.23, 9.97, 0.58], [1.52, 0.9, 1.43], [1.61, 7.59, 3.02], [7.76, 4.15, 2.78], [4.51, 4.57, 9.43], [6.46, 4.04, 7.15], [2.4, 9.16, 9.35], [9.35, 8.9, 4.99], [9.36, 1.77, 3.62], [10.03, 0.5, 9.06], [7.77, 8.49, 9.36], [10.01, 9.11, 1.69], [7.57, 5.05, 10.02], [3.75, 6.62, 5.11], [2.4, 4.94, 1.65], [2.45, 6.82, 8.04], [0.41, 3.28, 9.83], [0.58, 6.82, 6.0], [10.11, 5.07, 3.98], [3.13, 1.73, 9.24]], "Hf": [[6.91, 10.03, 3.72], [9.5, 3.86, 7.24], [8.02, 7.29, 1.93]], "O": [[6.75, 1.42, 5.07], [8.55, 5.72, 3.13], [8.99, 3.46, 3.87], [4.85, 3.21, 6.98], [1.67, 2.03, 10.24], [1.22, 4.36, 3.04], [0.66, 8.94, 5.85], [6.26, 1.35, 0.38], [7.69, 2.75, 7.21], [8.4, 6.76, 9.94], [8.98, 8.96, 3.24], [0.56, 6.58, 7.88], [6.47, 8.15, 2.86], [6.02, 8.86, 9.68], [1.44, 2.7, 5.58], [6.28, 4.78, 5.5], [7.97, 5.22, 7.18], [1.91, 7.51, 9.73], [6.62, 6.03, 1.16], [4.86, 6.02, 3.72], [3.45, 8.37, 8.09], [0.64, 1.7, 2.75], [4.2, 2.92, 9.98], [3.63, 0.16, 9.89], [7.83, 3.68, 1.05], [9.05, 7.24, 5.64], [3.48, 3.76, 2.33], [7.1, 7.68, 7.82], [2.62, 6.58, 2.07], [3.4, 4.69, 5.12], [5.08, 9.78, 4.78], [9.88, 1.57, 7.45], [4.38, 2.53, 4.26], [0.01, 7.33, 1.54], [0.67, 6.72, 4.15], [0.61, 9.99, 0.37], [4.08, 5.46, 0.59], [3.12, 7.95, 4.06], [9.49, 0.71, 5.06], [1.31, 10.08, 8.28], [1.45, 9.35, 2.58], [5.15, 7.26, 6.14], [8.6, 9.82, 8.45], [3.38, 5.26, 8.25], [9.26, 4.46, 9.28], [9.37, 1.88, 10.07], [6.2, 4.63, 8.91], [8.39, 9.03, 0.78], [7.63, 9.24, 5.52], [3.07, 1.27, 2.21], [5.39, 0.45, 2.41], [1.11, 3.64, 8.16], [0.09, 4.95, 5.78], [2.79, 0.64, 4.96], [8.09, 1.23, 2.5], [5.89, 0.36, 7.35], [4.2, 8.75, 1.5], [2.99, 1.68, 7.45], [1.14, 4.71, 0.42], [6.09, 3.69, 2.93], [2.38, 6.68, 6.27]], "Zr": [[1.23, 0.61, 6.34], [4.92, 2.43, 1.8], [3.62, 9.75, 3.36], [5.37, 8.68, 7.63], [7.95, 0.8, 6.72], [0.22, 6.36, 9.87], [7.22, 6.66, 6.04], [2.27, 2.74, 3.73], [2.76, 3.81, 6.85], [4.76, 1.33, 5.86], [4.75, 6.84, 1.91]]}}, "density": {"method": "The volume that VASP's r²SCAN+rVV10 gave after the learned potential's quench.", "known_error": "It was 4% from the measured density (root mean square) in 45 oxide glasses and dense films.", "g_per_cm3": 4.81}, "thermal_conductivity": {"method": "Calculated by the harmonic theory of Allen and Feldman, in r²SCAN+rVV10 without spin, by our plane-wave PAW DFT code. That relaxed the cell's atoms again at its volume, to 0.003 eV/Å, and found its force constants by perturbation theory, at 500 eV and Γ. They were interpolated to 4×4×4 wavevectors, with the long-ranged forces of the Born charges. A mode's diffusivity sums its couplings to the others by the heat flux, and we gave that sum's delta function a Gaussian's standard deviation of 1.4 meV, which is four spacings of the lower half of the modes. The modes have Bose–Einstein statistics, and the structure is frozen at every temperature. Anharmonicity, the long free paths of sound waves, any electrons' heat and a film's interfaces are left out.", "known_error": "It usually reads low, and it failed its check on films. For about 55 bulk oxide glasses at room temperature, it gave a median 0.8 of the measured value, and 0.65 to 1.1 for eight in ten. About a quarter of those were measured as diffusivities, which we multiplied by our own heat capacities. For 19 oxide and nitride films the median was 0.8 too, but that range was 0.5 to 1.6, and it predicted the changes between one laboratory's films no better than assuming none. In–Zn and In–Ga–Zn oxides read 0.45 to 0.75, and no oxide of Hf or Zr could be checked. Other temperatures are nearly unchecked, and the cold values can be much lower still, as Si₃N₄'s was at 100 K.", "at_300_k_w_per_m_k": 1.18, "along_x_y_and_z_at_300_k_w_per_m_k": [1.21, 1.21, 1.12], "by_temperature_w_per_m_k": {"100 K": 0.46, "150 K": 0.718, "200 K": 0.92, "250 K": 1.07, "300 K": 1.18, "400 K": 1.32, "500 K": 1.4, "600 K": 1.45}}, "dielectric_response": {"method": "Perturbation theory in r²SCAN+rVV10 by our DFT code, on a shifted 2×2×2 mesh, with the ions' part from the harmonic modes at Γ. One soft mode can dominate that part in a cell.", "known_error": "These weren't themselves checked against measurements. In 356 oxide cells both constants were a median 2% above those of a method in VASP, whose static constant erred by about 25% against measured oxides. That one was 1.6 to 1.8 times too high for five of nine films with much La or Zr, and only 0.4 to 0.6 of the four highest measured constants, those of Nb₂O₅, SrTa₂O₆, LaLuO₃ and a bismuth borate.", "electronic_dielectric_constant": 3.69, "static_dielectric_constant": 13.9, "mean_born_charges_e": {"Al": 3.0, "Hf": 4.68, "O": -2.16, "Zr": 4.7}}, "run_times": ["r²SCAN+rVV10 relaxation, perturbation theory with a field and Allen–Feldman sums in our DFT code (97 atoms): 324 s on 16 vCPUs (AMD EPYC)."]}